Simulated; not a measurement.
{"series": "Responses to fields and strains: GaN with 4 X on cation sites and 2 Nb on cation sites, in a cell of 48 formula units, stress-free", "what_changes": "the element X", "about": "These values are gathered from the members' own records, and the series may have further members that aren't given here. A pair of members is compared in the methods that have both. The methods disagree on it if two put it in opposite orders, each by more than any stated margin, and it's otherwise too close to tell if one is within that margin. Signs are counted likewise. A percentage is null where the mean size is within the margin. Agreement between methods doesn't show that they're right.", "quantities": [{"quantity": "the wurtzite phase's static permittivity along c", "methods_and_checks": ["DFT, for one domain at 0 K, from structures that the learned potential PET-MAD proposed. Each functional has its own relaxations. Against measurements, the static permittivity of stress-free cells in r²SCAN+rVV10 had errors of +0 to +1% (2 values) in GaN."], "members": [{"member": "Mg", "r²SCAN+rVV10": 11.2, "r²SCAN": 11.29, "PBEsol": 11.93, "LDA": 11.45, "HSE06": 10.95}, {"member": "Ca", "r²SCAN+rVV10": 11.61, "r²SCAN": 11.7, "PBEsol": 12.34, "LDA": 11.87, "HSE06": 11.3}, {"member": "Zn", "r²SCAN+rVV10": 11.44, "r²SCAN": 11.54, "PBEsol": 12.19, "LDA": 11.69, "HSE06": 11.16}], "agreement": {"margin": 0.05, "all methods": {"on_each_member's_sign": {"agree": 3, "disagree": 0}, "on_each_pair's_order": {"agree": 3, "disagree": 0}}, "r²SCAN against r²SCAN+rVV10": {"on_each_member's_sign": {"agree": 3, "disagree": 0}, "on_each_pair's_order": {"agree": 3, "disagree": 0}, "mean_difference": 0.0933, "mean_absolute_difference_as_percent_of_the_mean_size": 0.8, "mean_absolute_difference_in_changes_between_members_as_percent_of_their_mean_size": 2.4}, "PBEsol against r²SCAN+rVV10": {"on_each_member's_sign": {"agree": 3, "disagree": 0}, "on_each_pair's_order": {"agree": 3, "disagree": 0}, "mean_difference": 0.737, "mean_absolute_difference_as_percent_of_the_mean_size": 6.5, "mean_absolute_difference_in_changes_between_members_as_percent_of_their_mean_size": 4.9}, "LDA against r²SCAN+rVV10": {"on_each_member's_sign": {"agree": 3, "disagree": 0}, "on_each_pair's_order": {"agree": 3, "disagree": 0}, "mean_difference": 0.253, "mean_absolute_difference_as_percent_of_the_mean_size": 2.2, "mean_absolute_difference_in_changes_between_members_as_percent_of_their_mean_size": 2.4}, "HSE06 against r²SCAN+rVV10": {"on_each_member's_sign": {"agree": 3, "disagree": 0}, "on_each_pair's_order": {"agree": 3, "disagree": 0}, "mean_difference": -0.28, "mean_absolute_difference_as_percent_of_the_mean_size": 2.5, "mean_absolute_difference_in_changes_between_members_as_percent_of_their_mean_size": 14.6}}}, {"quantity": "the wurtzite phase's e33, in C/m²", "methods_and_checks": ["DFT, for one domain at 0 K, from structures that the learned potential PET-MAD proposed. Each functional has its own relaxations. This quantity wasn't checked against measurements in GaN."], "members": [{"member": "Mg", "r²SCAN+rVV10": 0.94, "r²SCAN": 0.87, "PBEsol": 0.9, "LDA": 0.98, "HSE06": 0.9}, {"member": "Ca", "r²SCAN+rVV10": 1.01, "r²SCAN": 0.94, "PBEsol": 0.97, "LDA": 1.05, "HSE06": 0.96}, {"member": "Zn", "r²SCAN+rVV10": 0.87, "r²SCAN": 0.8, "PBEsol": 0.83, "LDA": 0.91, "HSE06": 0.82}], "agreement": {"margin": 0.015, "all methods": {"on_each_member's_sign": {"agree": 3, "disagree": 0}, "on_each_pair's_order": {"agree": 3, "disagree": 0}}, "r²SCAN against r²SCAN+rVV10": {"on_each_member's_sign": {"agree": 3, "disagree": 0}, "on_each_pair's_order": {"agree": 3, "disagree": 0}, "mean_difference": -0.07, "mean_absolute_difference_as_percent_of_the_mean_size": 7.4, "mean_absolute_difference_in_changes_between_members_as_percent_of_their_mean_size": 0.0}, "PBEsol against r²SCAN+rVV10": {"on_each_member's_sign": {"agree": 3, "disagree": 0}, "on_each_pair's_order": {"agree": 3, "disagree": 0}, "mean_difference": -0.04, "mean_absolute_difference_as_percent_of_the_mean_size": 4.3, "mean_absolute_difference_in_changes_between_members_as_percent_of_their_mean_size": 0.0}, "LDA against r²SCAN+rVV10": {"on_each_member's_sign": {"agree": 3, "disagree": 0}, "on_each_pair's_order": {"agree": 3, "disagree": 0}, "mean_difference": 0.04, "mean_absolute_difference_as_percent_of_the_mean_size": 4.3, "mean_absolute_difference_in_changes_between_members_as_percent_of_their_mean_size": 0.0}, "HSE06 against r²SCAN+rVV10": {"on_each_member's_sign": {"agree": 3, "disagree": 0}, "on_each_pair's_order": {"agree": 3, "disagree": 0}, "mean_difference": -0.0467, "mean_absolute_difference_as_percent_of_the_mean_size": 5.0, "mean_absolute_difference_in_changes_between_members_as_percent_of_their_mean_size": 7.1}}}, {"quantity": "the wurtzite phase's d33 with its plane clamped, in pm/V", "methods_and_checks": ["DFT, for one domain at 0 K, from structures that the learned potential PET-MAD proposed. Each functional has its own relaxations. This quantity wasn't checked against measurements in GaN."], "members": [{"member": "Mg", "r²SCAN+rVV10": 2.66, "r²SCAN": 2.49, "PBEsol": 2.72, "LDA": 2.76, "HSE06": 2.57}, {"member": "Ca", "r²SCAN+rVV10": 3.25, "r²SCAN": 3.04, "PBEsol": 3.3, "LDA": 3.36, "HSE06": 3.07}, {"member": "Zn", "r²SCAN+rVV10": 2.36, "r²SCAN": 2.19, "PBEsol": 2.4, "LDA": 2.45, "HSE06": 2.25}], "agreement": {"margin": 0.05, "all methods": {"on_each_member's_sign": {"agree": 3, "disagree": 0}, "on_each_pair's_order": {"agree": 3, "disagree": 0}}, "r²SCAN against r²SCAN+rVV10": {"on_each_member's_sign": {"agree": 3, "disagree": 0}, "on_each_pair's_order": {"agree": 3, "disagree": 0}, "mean_difference": -0.183, "mean_absolute_difference_as_percent_of_the_mean_size": 6.7, "mean_absolute_difference_in_changes_between_members_as_percent_of_their_mean_size": 4.5}, "PBEsol against r²SCAN+rVV10": {"on_each_member's_sign": {"agree": 3, "disagree": 0}, "on_each_pair's_order": {"agree": 3, "disagree": 0}, "mean_difference": 0.05, "mean_absolute_difference_as_percent_of_the_mean_size": 1.8, "mean_absolute_difference_in_changes_between_members_as_percent_of_their_mean_size": 2.2}, "LDA against r²SCAN+rVV10": {"on_each_member's_sign": {"agree": 3, "disagree": 0}, "on_each_pair's_order": {"agree": 3, "disagree": 0}, "mean_difference": 0.1, "mean_absolute_difference_as_percent_of_the_mean_size": 3.6, "mean_absolute_difference_in_changes_between_members_as_percent_of_their_mean_size": 2.2}, "HSE06 against r²SCAN+rVV10": {"on_each_member's_sign": {"agree": 3, "disagree": 0}, "on_each_pair's_order": {"agree": 3, "disagree": 0}, "mean_difference": -0.127, "mean_absolute_difference_as_percent_of_the_mean_size": 4.6, "mean_absolute_difference_in_changes_between_members_as_percent_of_their_mean_size": 10.1}}}, {"quantity": "the wurtzite phase's thickness coupling kt², in %", "methods_and_checks": ["DFT, for one domain at 0 K, from structures that the learned potential PET-MAD proposed. Each functional has its own relaxations. This quantity wasn't checked against measurements in GaN."], "members": [{"member": "Mg", "r²SCAN+rVV10": 2.5, "r²SCAN": 2.1, "PBEsol": 2.3, "LDA": 2.6, "HSE06": 2.3}, {"member": "Ca", "r²SCAN+rVV10": 3.1, "r²SCAN": 2.7, "PBEsol": 2.9, "LDA": 3.3, "HSE06": 2.9}, {"member": "Zn", "r²SCAN+rVV10": 2.0, "r²SCAN": 1.7, "PBEsol": 1.8, "LDA": 2.1, "HSE06": 1.8}], "agreement": {"margin": 0.15, "all methods": {"on_each_member's_sign": {"agree": 3, "disagree": 0}, "on_each_pair's_order": {"agree": 3, "disagree": 0}}, "r²SCAN against r²SCAN+rVV10": {"on_each_member's_sign": {"agree": 3, "disagree": 0}, "on_each_pair's_order": {"agree": 3, "disagree": 0}, "mean_difference": -0.367, "mean_absolute_difference_as_percent_of_the_mean_size": 14.5, "mean_absolute_difference_in_changes_between_members_as_percent_of_their_mean_size": 9.1}, "PBEsol against r²SCAN+rVV10": {"on_each_member's_sign": {"agree": 3, "disagree": 0}, "on_each_pair's_order": {"agree": 3, "disagree": 0}, "mean_difference": -0.2, "mean_absolute_difference_as_percent_of_the_mean_size": 7.9, "mean_absolute_difference_in_changes_between_members_as_percent_of_their_mean_size": 0.0}, "LDA against r²SCAN+rVV10": {"on_each_member's_sign": {"agree": 3, "disagree": 0}, "on_each_pair's_order": {"agree": 3, "disagree": 0}, "mean_difference": 0.133, "mean_absolute_difference_as_percent_of_the_mean_size": 5.3, "mean_absolute_difference_in_changes_between_members_as_percent_of_their_mean_size": 9.1}, "HSE06 against r²SCAN+rVV10": {"on_each_member's_sign": {"agree": 3, "disagree": 0}, "on_each_pair's_order": {"agree": 3, "disagree": 0}, "mean_difference": -0.2, "mean_absolute_difference_as_percent_of_the_mean_size": 7.9, "mean_absolute_difference_in_changes_between_members_as_percent_of_their_mean_size": 0.0}}}, {"quantity": "the wurtzite phase's C33, in GPa", "methods_and_checks": ["DFT, for one domain at 0 K, from structures that the learned potential PET-MAD proposed. Each functional has its own relaxations. Against measurements, the stiffness of stress-free cells in r²SCAN+rVV10 had errors of −2 to +5% (5 values) in GaN."], "members": [{"member": "Mg", "r²SCAN+rVV10": 353.0, "r²SCAN": 350.0, "PBEsol": 333.0, "LDA": 355.0, "HSE06": 352.0}, {"member": "Ca", "r²SCAN+rVV10": 311.0, "r²SCAN": 309.0, "PBEsol": 295.0, "LDA": 314.0, "HSE06": 313.0}, {"member": "Zn", "r²SCAN+rVV10": 368.0, "r²SCAN": 364.0, "PBEsol": 348.0, "LDA": 372.0, "HSE06": 365.0}], "agreement": {"margin": 1.5, "all methods": {"on_each_member's_sign": {"agree": 3, "disagree": 0}, "on_each_pair's_order": {"agree": 3, "disagree": 0}}, "r²SCAN against r²SCAN+rVV10": {"on_each_member's_sign": {"agree": 3, "disagree": 0}, "on_each_pair's_order": {"agree": 3, "disagree": 0}, "mean_difference": -3.0, "mean_absolute_difference_as_percent_of_the_mean_size": 0.9, "mean_absolute_difference_in_changes_between_members_as_percent_of_their_mean_size": 3.5}, "PBEsol against r²SCAN+rVV10": {"on_each_member's_sign": {"agree": 3, "disagree": 0}, "on_each_pair's_order": {"agree": 3, "disagree": 0}, "mean_difference": -18.7, "mean_absolute_difference_as_percent_of_the_mean_size": 5.4, "mean_absolute_difference_in_changes_between_members_as_percent_of_their_mean_size": 7.0}, "LDA against r²SCAN+rVV10": {"on_each_member's_sign": {"agree": 3, "disagree": 0}, "on_each_pair's_order": {"agree": 3, "disagree": 0}, "mean_difference": 3.0, "mean_absolute_difference_as_percent_of_the_mean_size": 0.9, "mean_absolute_difference_in_changes_between_members_as_percent_of_their_mean_size": 3.5}, "HSE06 against r²SCAN+rVV10": {"on_each_member's_sign": {"agree": 3, "disagree": 0}, "on_each_pair's_order": {"agree": 3, "disagree": 0}, "mean_difference": -0.667, "mean_absolute_difference_as_percent_of_the_mean_size": 0.6, "mean_absolute_difference_in_changes_between_members_as_percent_of_their_mean_size": 8.8}}}]}